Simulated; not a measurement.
{"formula": "Rb4CeNp3S8", "space_group": "R-3m", "property": "relaxed structure and formation energy", "method": {"name": "r²SCAN+rVV10", "program": "dft", "known_error": "On compounds of Pa to Cm in our tests, with or without rVV10, it missed over 50 measured formation enthalpies by 0.07 to 0.08 eV per atom and 147 volumes by 2.2% on average."}, "notes": ["A learned potential took the relaxation's first steps, and DFT finished it. No distortion of lower symmetry was looked for, except any that an order of spins or orbitals brings, so the crystal may be unstable against one.", "The values with spin–orbit coupling rest on a further run, with no atom moved and the spins started along c. All the others leave it out. With Pa to Cm we haven't tested the coupling's effect on the formation energy against measurement, and it can differ much between functionals and between programs.", "The hull is built from a list of measured and predicted phases of these elements, in the same method. Most of those were relaxed by a learned potential and then loosely by DFT, which in a few left the potential's cell as it was.", "In our tests the cohesive energies of Th to Cm missed by up to 1 eV per atom.", "A label such as Rb1 counts that element's sites, in the structure's order.", "The formation energy is relative to bcc Rb, fcc Ce, α-Np and orthorhombic S₈.", "Our list of phases has no other structure of this formula, so none was compared.", "r²SCAN leaves the 4f electron of trivalent Ce at the Fermi level, which can make an insulator a metal. A partly filled 4f shell has several states in r²SCAN, and a calculation can end in one that is up to 0.1 eV per atom above the lowest.", "A partly filled 5f shell has several states in r²SCAN, and a calculation can end in one that is up to 0.1 eV per atom above the lowest, with another gap and another ranking of the magnetic orders.", "The moments on neptunium are the spins alone, without the orbital moment, which opposes the spin and is usually as large or larger. The real moments on neptunium, and their order, may be quite different, or they may vanish.", "Neptunium has no stable isotope, so this crystal is radioactive.", "With spin–orbit coupling a gap in r²SCAN+rVV10 is usually too narrow, so it needn't be nearer the real one than the gap without.", "r²SCAN+rVV10 can choose the wrong magnetic order, or give one to a crystal that really has none.", "The moment on Ce is the spin alone, without the orbital moment, which opposes the spin and is usually larger."], "caution": "Some of these results are doubtful; see the notes after them.", "values": {"formation_energy_eV_per_atom": -1.979, "energy_above_hull_meV_per_atom": 0, "cohesive_energy_eV_per_atom": 4.92, "band_gap_eV": 0.5, "density_g_per_cm3": 5.21, "volume_Å3_per_atom": 28.87, "magnetic_order": "ferromagnetic", "kind_of_order_is_decided_in_this_method": false, "net_moment_μB_per_formula_unit": 13.0, "formation_energy_with_spin_orbit_eV_per_atom": -1.941, "band_gap_with_spin_orbit_eV": 0.39, "dimensions_of_bonding": 3, "is_polar": false, "nearest_neighbours_Å": {"Np–S": 2.84, "Ce–S": 2.87, "Rb–S": 3.32}, "neighbours": {"Rb1": "6 S at 3.32 Å [RbS₆ octahedron, angles 77 to 103°]", "Rb2": "6 S (4 at 3.34 and 2 at 3.35 Å) [RbS₆ octahedron, angles 78 to 102°]", "Ce": "6 S at 2.87 Å [CeS₆ octahedron, angles 85 to 95°]", "Np": "6 S at 2.84 Å [NpS₆ octahedron, angles 85 to 95°]", "S1": "3 Np at 2.84 Å and 3 Rb at 3.35 Å", "S2": "2 Np at 2.84 Å, 1 Ce at 2.87 Å and 3 Rb (1 at 3.32 and 2 at 3.34 Å)"}, "lowest_mixture_of_other_formulas": [{"formula": "RbNpS2", "space_group": "R-3m", "share_of_atoms": 0.75, "formation_energy_eV_per_atom": -1.922, "structure_is_from": "Alexandria"}, {"formula": "RbCeS2", "space_group": "R-3m", "share_of_atoms": 0.25, "formation_energy_eV_per_atom": -2.128, "structure_is_from": "the Materials Project"}], "energy_above_that_mixture_meV_per_atom": -5}, "structure": {"cell": {"a": 8.382, "c": 22.771}, "sites": [["Rb", "3a", 0, 0, 0], ["Rb", "9e", 0.5, 0, 0], ["Ce", "3b", 0, 0, 0.5], ["Np", "9d", 0.5, 0, 0.5], ["S", "6c", 0, 0, 0.2319], ["S", "18h", 0.1651, 0.8349, 0.1007]], "relaxed_in": "r²SCAN+rVV10", "before_relaxation": {"source": "a calculated one from the Alexandria database", "space_group": "R-3m", "cell": {"a": 8.294, "c": 23.047}, "sites": [["Rb", "3a", 0, 0, 0], ["Rb", "9e", 0.5, 0, 0], ["Ce", "3b", 0, 0, 0.5], ["Np", "9d", 0.5, 0, 0.5], ["S", "6c", 0, 0, 0.2293], ["S", "18h", 0.1643, 0.8357, 0.1024]]}}, "notes_on_the_results": {"notes": ["Through its 6 S, Ce shares edges with 6 Np. Through its 6 S, Np shares edges with 2 Ce and 4 Np. That count leaves out Rb.", "The magnetic order is undecided, since the lowest states are too close to rank with confidence.", "The gap depends on the order: in r²SCAN+rVV10 and on the same k-points, another state, with opposed spins and no net moment, has a gap that is 0.08 eV wider.", "Whether the band gap is direct is left open, since the calculated cell is nearly 4 copies of a smaller one, whose bands it folds together. r²SCAN puts the filled 5f levels of neptunium too high and the empty ones too low, so the real gap may be much wider than r²SCAN's.", "Spin–orbit coupling changes the gap by at most a third, and on average narrows the direct gaps by under a third of the least one, so the bands are taken not to be inverted by it.", "A run with spin–orbit coupling can settle in several states, so it was started both afresh and from the saved density of a run without the coupling. The start from the density gives the values with the coupling, since it ended 119 meV per Ce or Np atom below the fresh start, which had a gap of 0.21 eV. These starts can't rule out a still lower state. Each run that read the density was on the DFT code, and its time includes a repeat of the run that saved it."]}, "run_times": {"relaxation_and_ground_state": ["The learned potential PET-OMat, first guess at the structure, which DFT may not use (16 atoms): 8 s on 4 vCPUs (AMD EPYC).", "r²SCAN+rVV10 single point, 2 runs (16 atoms, spin-polarised): 71 s (3×3×3 k-mesh, light settings) and 5.8 min (25 k-points) on 4 vCPUs (Intel Xeon).", "r²SCAN+rVV10 single point, 21 runs (spin-polarised): from 42 s (16 atoms, 108 k-points, light settings) to 21 min (32 atoms, 54 k-points, light settings) on 16 vCPUs, summing to 2.4 h.", "r²SCAN+rVV10 single point (64 atoms, 128 k-points, spin-polarised): 90 min on 32 vCPUs (Intel Xeon).", "r²SCAN+rVV10 relaxation (16 atoms, 108 k-points, spin-polarised, 7 steps): 4.6 min on 16 vCPUs (AMD EPYC).", "r²SCAN+rVV10 relaxation (16 atoms, 8×8×8 k-mesh, spin-polarised, 4 steps): 24 min on 32 vCPUs (Intel Xeon).", "r²SCAN+rVV10 single point, with its SCF unconverged, 2 runs (spin-polarised): 13 min (32 atoms, 54 k-points, light settings) and 43 min (64 atoms, 128 k-points) on 16 vCPUs (Intel Xeon).", "r²SCAN+rVV10 relaxation, with its SCF unconverged (16 atoms, 8×8×8 k-mesh, spin-polarised): 13 min on 16 vCPUs (Intel Xeon).", "r²SCAN+rVV10 single point with band energies, 3 runs (16 atoms, spin-polarised): from 1.9 min (3×3×3 k-mesh, bands at 12 k-points) to 12 min (8×8×8 k-mesh, bands at 51 k-points) on 16 vCPUs, summing to 25 min.", "r²SCAN+rVV10+SOC single point with band energies, 2 runs (16 atoms, 3×3×3 k-mesh): 3.4 min (with a search for the band edges over many further k-points) and 5.7 min (bands at 12 k-points) on 16 vCPUs.", "r²SCAN+rVV10+SOC single point with band energies, 2 runs (16 atoms, 3×3×3 k-mesh): 23 min (bands at 12 k-points) and 32 min (with a search for the band edges over many further k-points) on 4 vCPUs (Intel Xeon).", "Together these used 132 vCPU-hours."]}}